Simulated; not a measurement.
{"formula": "YScZnAl", "space_group": "F-43m", "property": "pair of antisites", "of": {"defect": "Al and Zn on each other's sites", "charge": 0}, "method": {"name": "r²SCAN supercell, relaxed in a fixed cell", "program": "dft", "known_error": "It wasn't checked against measurement; in our tests larger cells changed it by up to 0.52 eV, and may change it by more where the two atoms aren't neighbours or leave their sites."}, "notes": ["Two nearby atoms of unlike elements, from among Al, Sc, Y and Zn, were exchanged in a supercell of 48 atoms that repeats every 9.8 Å, and all atoms were relaxed in the fixed cell."], "values": {"energy_to_exchange_two_nearby_atoms_eV": 0.02}, "structure": {"cell": {"a": 6.954}, "sites": [["Y", "4a", 0, 0, 0], ["Sc", "4b", 0.5, 0.5, 0.5], ["Zn", "4c", 0.25, 0.25, 0.25], ["Al", "4d", 0.75, 0.75, 0.75]], "relaxed_in": "r²SCAN", "starting_structure": "a calculated one from the Alexandria database"}, "ground_state": {"method": "r²SCAN", "program": "dft", "energy_above_hull_meV_per_atom": 24, "magnetic_order": "none"}, "notes_on_the_results": {"notes": ["The cheapest pair is Al–Zn (3.48 Å), whose exchange takes 0.02 eV.", "The mean distance to the atoms that were nearest to each site goes from 3.01 to 2.99 Å with Zn on Al's site (4 Y and 4 Sc) and from 3.01 to 3.04 Å with Al on Zn's site (4 Y and 4 Sc).", "A learned potential (PET-OMat) gave DFT its first guesses, and found no other low minimum by pushing the atoms around this pair, leaving aside any in which it goes back. Also relaxed: Sc–Y (3.48 Å), 0.04 eV higher. Further pairs were relaxed only with that potential, which puts Sc–Zn (3.01 Å), Y–Zn (3.01 Å), Al–Sc (3.01 Å) and Al–Y (3.01 Å) higher, though it can misrank them."]}, "run_times": {"this_property": ["The learned potential PET-OMat, relaxations of a supercell with an antisite pair (48 atoms, 6 defect positions): 24 s on 16 vCPUs (Intel Xeon).", "r²SCAN relaxation in a fixed cell, 3 runs (48 atoms, 18 k-points): from 30 s (3 steps) to 37 s (4 steps) on 16 vCPUs (AMD EPYC), summing to 1.7 min.", "r²SCAN single point, 6 runs (48 atoms): from 71 s (18 k-points, spin-polarised) to 2.5 min (144 k-points) on 16 vCPUs, summing to 11 min.", "r²SCAN single point, 2 runs (4 atoms): 3 s (6×6×6 k-mesh) and 5 s (12×12×12 k-mesh) on 4 vCPUs (AMD EPYC).", "Together these used 3.5 vCPU-hours.", "Its runs, timed or not, include those on the perfect crystal."]}}